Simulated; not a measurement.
{"material": "amorphous C₉₂H₈ at 2.259 g/cm³", "family": "covalent amorphous films", "design": {"base": "C", "second": "H", "second_percent": 8, "third": null, "third_percent": 0, "fourth": null, "fourth_percent": 0, "packing": 68}, "nominal_atomic_percent": {"C": 92.0, "H": 8.0}, "method": "One cell of this glass, which learned potentials quenched from the melt and DFT then relaxed. One cell's values scatter about the glass's. Springs hindered gas molecules from forming while it was hot, and where there is Si they also hinder any O from bonding to C or H. The density is an input. So fast a quench leaves far more dangling bonds than a real film has, and the composition may really crystallise or unmix. VASP then calculated the cells in r²SCAN+rVV10 at one k-point, without spin. A cell counts as relaxed if no force is over 0.15 eV/Å. A learned potential proposes how the ions follow a strain or a field, and directions in which it slides are pinned. That can leave one cell's modulus a fifth too high. The moduli are Voigt's averages, an upper bound. Neighbours are counted within 0.4 Å of the sum of their covalent radii but not across four-membered rings, and their means are over the atoms other than hydrogen. The mean bond length averages each kind of bond's median, and leaves out bonds to hydrogen. The formation energy is from the elements' crystals and molecules, whose runs had their own cutoff and k-meshes, with no correction. The electrons' responses are plain r²SCAN's. The spectrum is of independent electrons on a finer mesh, with the empty bands raised by HSE06's shift. The index is at 633 nm, from ε∞ in a finite field, with that spectrum's dispersion. A defect's absorption can pull a cell's index below √ε∞.", "check_against_measurements": {"summary": "Against measurements on deposited films, at their measured densities, this method's mean error, and its root-mean-square error in a change, were: Young's modulus 15% high and 31% (9 cases, and 4 with no value); index 31% high and 76% (10 cases, and 7 with no value); dielectric constant κ 4% low and 23% (13 cases, and 1 with no value). Over amorphous materials of all sorts, they were 1% high and 2% for 50 bond lengths, and 1% high and 13% for 53 coordination numbers. The index did no better than predicting no change. No formation energy or thermal conductivity was compared.", "properties": {"Young's modulus": {"bar": "missed, with an error in a change of 31%, against a bar of 22% and 143% for predicting no change", "least_change_taken_as_resolved": "37%"}, "dielectric constant κ": {"bar": "missed, with an error in a change of 23%, against a bar of 15% and 40% for predicting no change", "least_change_taken_as_resolved": "27%"}, "mean bond length": {"bar": "missed, with an error in a change of 2.7% among films, against a bar of 2% and 22% for predicting no change", "least_change_taken_as_resolved": "4%"}, "mean coordination number": {"bar": "missed, with an error in a change of 13% (15% among films), against a bar of 10% and 69% for predicting no change", "least_change_taken_as_resolved": "17%"}}, "failed": {"refractive index": "an error in a change of 76%, against a bar of 3.5% and 18% for predicting no change"}}, "atoms_in_the_cell": {"C": 100, "H": 10}, "density_g_per_cm3": 2.259, "youngs_modulus_gpa": 263.399, "mean_coordination": 3.16, "mean_bond_length_angstrom": 1.445, "formation_energy_ev_per_atom": 0.536, "pressure_gpa": 1.701, "bulk_modulus_gpa": 172.043, "shear_modulus_gpa": 105.797, "hse06_gap_between_levels_at_gamma_ev": 0.51, "failures": ["It gave no response to a field. Its gap in r²SCAN is under 0.25 eV, which is too narrow for a finite field."], "structure_from_the_learned_potential": {"cubic_cell_side_angstrom": 9.62, "positions_angstrom": {"C": [[2.543, 0.8, 7.995], [3.312, 3.277, 7.403], [3.987, 7.995, 3.602], [1.187, 4.811, 1.432], [2.043, 4.095, 7.389], [9.605, 8.906, 0.581], [2.149, 8.252, 4.91], [9.224, 7.802, 7.011], [1.292, 3.974, 0.282], [1.002, 6.606, 3.657], [0.692, 9.057, 2.001], [8.303, 1.641, 0.789], [2.02, 5.245, 6.587], [4.39, 3.777, 1.709], [0.357, 1.893, 2.552], [5.525, 1.246, 9.161], [6.614, 0.595, 3.568], [3.175, 2.089, 3.223], [5.09, 8.217, 8.217], [8.311, 6.83, 5.06], [8.412, 5.835, 4.096], [4.263, 7.213, 2.481], [5.486, 8.246, 6.912], [6.817, 7.923, 6.613], [3.74, 2.481, 1.919], [0.176, 4.702, 2.405], [8.822, 2.51, 4.768], [8.816, 2.4, 6.197], [0.281, 1.968, 4.006], [6.689, 3.763, 6.736], [1.354, 0.808, 2.177], [6.027, 4.116, 9.078], [1.726, 4.549, 8.751], [2.419, 6.554, 0.267], [5.917, 6.987, 4.629], [5.707, 3.98, 7.726], [1.033, 7.419, 4.847], [4.244, 1.713, 9.256], [2.922, 8.813, 1.246], [4.542, 8.727, 5.842], [7.159, 9.586, 2.498], [7.546, 8.127, 8.883], [4.912, 0.599, 5.699], [1.165, 0.873, 6.006], [7.042, 7.257, 5.427], [5.056, 5.916, 2.584], [2.69, 8.835, 3.616], [4.243, 8.087, 1.277], [2.916, 8.616, 6.158], [2.175, 0.206, 6.721], [5.254, 4.464, 0.691], [9.387, 1.016, 8.178], [7.32, 0.77, 1.245], [8.08, 3.036, 8.466], [6.046, 5.968, 3.705], [1.252, 1.166, 4.605], [6.712, 8.239, 2.021], [7.907, 3.161, 7.061], [9.02, 2.46, 1.738], [7.932, 4.661, 0.833], [2.101, 5.902, 8.744], [7.902, 7.957, 7.53], [6.651, 1.856, 4.149], [7.409, 3.972, 9.363], [4.28, 4.643, 2.796], [3.652, 1.82, 7.862], [0.507, 0.116, 9.104], [8.614, 3.902, 1.996], [2.226, 6.398, 7.427], [2.28, 0.813, 3.478], [4.801, 7.861, 4.692], [1.865, 6.04, 1.444], [6.138, 0.457, 0.569], [3.234, 7.761, 0.173], [3.8, 4.272, 4.022], [7.245, 5.248, 3.603], [3.673, 8.073, 8.445], [3.5, 1.657, 0.849], [2.004, 8.309, 2.332], [7.224, 5.947, 1.173], [5.885, 1.124, 7.785], [5.681, 8.634, 0.909], [1.834, 0.559, 9.172], [2.427, 0.659, 0.938], [2.864, 7.645, 7.308], [7.697, 7.265, 1.387], [9.464, 7.355, 5.725], [8.495, 8.065, 0.407], [7.608, 2.901, 4.049], [4.339, 4.146, 7.28], [3.264, 3.005, 4.238], [5.817, 5.569, 1.333], [1.776, 6.888, 2.531], [0.08, 1.452, 6.826], [4.82, 1.307, 6.981], [6.136, 8.19, 9.187], [5.833, 0.931, 4.761], [0.049, 5.591, 3.463], [8.557, 1.863, 8.97], [7.542, 3.919, 3.071]], "H": [[0.425, 8.041, 7.664], [2.226, 5.236, 5.534], [6.827, 0.728, 7.448], [3.912, 4.971, 4.834], [2.881, 2.76, 5.215], [6.204, 7.775, 2.832], [6.349, 3.834, 5.717], [4.12, 5.154, 6.952], [9.547, 8.869, 2.754], [0.98, 2.948, 0.298]]}}, "structure_relaxed_by_dft": {"cubic_cell_side_angstrom": 9.62, "positions_angstrom": {"C": [[2.537, 0.762, 7.998], [3.302, 3.255, 7.401], [3.986, 8.003, 3.594], [1.242, 4.775, 1.46], [2.042, 4.08, 7.411], [9.598, 8.893, 0.578], [2.141, 8.244, 4.914], [9.211, 7.756, 7.029], [1.352, 3.936, 0.316], [1.006, 6.604, 3.658], [0.682, 9.05, 1.992], [8.326, 1.679, 0.757], [2.004, 5.226, 6.587], [4.378, 3.757, 1.709], [0.371, 1.9, 2.54], [5.551, 1.294, 9.148], [6.548, 0.677, 3.553], [3.216, 2.055, 3.231], [5.07, 8.231, 8.218], [8.298, 6.85, 5.041], [8.409, 5.829, 4.096], [4.295, 7.237, 2.469], [5.46, 8.258, 6.908], [6.799, 7.951, 6.611], [3.796, 2.433, 1.945], [0.22, 4.685, 2.425], [8.802, 2.502, 4.733], [8.772, 2.38, 6.18], [0.306, 2.012, 3.991], [6.66, 3.79, 6.7], [1.351, 0.802, 2.162], [6.019, 4.108, 9.072], [1.74, 4.524, 8.77], [2.442, 6.542, 0.269], [5.905, 6.974, 4.644], [5.701, 3.98, 7.698], [1.013, 7.432, 4.842], [4.244, 1.707, 9.257], [2.923, 8.808, 1.25], [4.503, 8.72, 5.848], [7.173, 0.04, 2.516], [7.534, 8.106, 8.886], [4.899, 0.586, 5.72], [1.166, 0.899, 5.991], [7.032, 7.28, 5.416], [5.05, 5.905, 2.585], [2.683, 8.829, 3.619], [4.25, 8.113, 1.28], [2.89, 8.609, 6.165], [2.15, 0.207, 6.71], [5.24, 4.455, 0.67], [9.385, 1.033, 8.17], [7.351, 0.819, 1.235], [8.085, 3.085, 8.437], [6.038, 5.957, 3.722], [1.254, 1.187, 4.584], [6.719, 8.291, 2.028], [7.886, 3.166, 7.032], [9.054, 2.47, 1.735], [7.951, 4.677, 0.837], [2.126, 5.883, 8.752], [7.883, 7.95, 7.528], [6.562, 1.947, 4.204], [7.401, 3.991, 9.355], [4.271, 4.629, 2.795], [3.639, 1.787, 7.863], [0.501, 0.103, 9.092], [8.65, 3.924, 2.012], [2.255, 6.384, 7.419], [2.283, 0.8, 3.481], [4.77, 7.855, 4.7], [1.902, 6.021, 1.453], [6.164, 0.468, 0.539], [3.241, 7.759, 0.178], [3.808, 4.253, 4.034], [7.237, 5.218, 3.624], [3.657, 8.102, 8.449], [3.527, 1.624, 0.844], [1.994, 8.304, 2.33], [7.215, 5.955, 1.167], [5.92, 1.193, 7.783], [5.683, 8.666, 0.913], [1.829, 0.525, 9.173], [2.419, 0.65, 0.931], [2.836, 7.645, 7.31], [7.684, 7.273, 1.402], [9.46, 7.351, 5.727], [8.504, 8.036, 0.409], [7.599, 2.901, 4.029], [4.328, 4.138, 7.283], [3.279, 2.986, 4.246], [5.821, 5.538, 1.341], [1.795, 6.878, 2.534], [0.06, 1.452, 6.801], [4.823, 1.295, 6.988], [6.126, 8.216, 9.192], [5.841, 0.933, 4.781], [0.071, 5.563, 3.49], [8.593, 1.904, 8.943], [7.538, 3.915, 3.015]], "H": [[0.406, 7.938, 7.711], [2.155, 5.193, 5.522], [6.862, 0.791, 7.443], [3.912, 4.948, 4.856], [2.899, 2.736, 5.226], [6.227, 7.826, 2.858], [6.324, 3.876, 5.677], [4.101, 5.16, 7.005], [9.527, 8.869, 2.746], [1.063, 2.899, 0.334]]}}, "run_times": ["melt and quenches on learned NEPs in LAMMPS, and an anneal on PET-MAD-S 1.6, 6 runs (103 to 110 atoms): 5,562 to 6,995 s each on 4 vCPUs (AMD EPYC).", "r²SCAN+rVV10 relaxation in VASP, 4 runs (103 to 110 atoms): 268 to 397 s each on 16 vCPUs (AMD EPYC, Intel Xeon).", "a step, with no result, 4 runs: 45 to 112 s each on 16 vCPUs (AMD EPYC).", "r²SCAN+rVV10 elastic constants in VASP, 4 runs (103 to 110 atoms): 643 to 802 s each on 16 vCPUs (AMD EPYC).", "HSE06 levels in VASP, 4 runs (103 to 110 atoms): 55 to 94 s each on 16 vCPUs (AMD EPYC, Intel Xeon).", "r²SCAN optical spectrum in VASP, 4 runs (103 to 110 atoms): 295 to 373 s each on 16 vCPUs (AMD EPYC)."]}